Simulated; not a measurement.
{"formula": "Y4GeSb2Se", "space_group": "P2/m", "property": "relaxed structure and formation energy", "method": {"name": "r²SCAN+rVV10", "program": "dft"}, "notes": ["A learned potential took the relaxation's first steps, and DFT finished it. No distortion of lower symmetry was looked for, except any that an order of spins or orbitals brings, so the crystal may be unstable against one.", "The values with spin–orbit coupling rest on a further run, with no atom moved. All the others leave it out.", "The hull is built from a list of measured and predicted phases of these elements, in the same method. Most of those were relaxed by a learned potential and then loosely by DFT, which in a few left the potential's cell as it was.", "In our tests the cohesive energies of 22 transition metals missed by 0.4 eV per atom on average, and a compound carries its elements' errors in proportion.", "The states at the Fermi level are averaged over about 0.1 eV.", "A label such as Y1 counts that element's sites, in the structure's order.", "The formation energy is relative to hcp Y (ferromagnetic in r²SCAN+rVV10, unlike the real metal; the moments lower that metal by about 40 meV per Y atom), diamond Ge, rhombohedral Sb and trigonal Se.", "Our list of phases has no other structure of this formula, so none was compared."], "values": {"formation_energy_eV_per_atom": -1.502, "energy_above_hull_meV_per_atom": 32, "cohesive_energy_eV_per_atom": 5.22, "band_gap_eV": 0.0, "states_at_fermi_level_per_eV_per_atom": 0.13, "unenhanced_sommerfeld_coefficient_mJ_per_K2_per_mol_of_atoms": 0.32, "density_g_per_cm3": 5.76, "volume_Å3_per_atom": 27.04, "magnetic_order": "none", "formation_energy_with_spin_orbit_eV_per_atom": -1.503, "band_gap_with_spin_orbit_eV": 0.0, "states_at_fermi_level_with_spin_orbit_per_eV_per_atom": 0.13, "dimensions_of_bonding": 3, "is_polar": false, "nearest_neighbours_Å": {"Y–Ge": 2.9, "Y–Se": 2.97, "Y–Sb": 3.03}, "neighbours": {"Y1": "1 Ge at 2.90 Å, 2 Se at 2.98 Å and 3 Sb (2 at 3.03 and 1 at 3.10 Å)", "Y2": "2 Ge at 2.93 Å, 1 Se at 2.97 Å and 3 Sb (1 at 3.03 and 2 at 3.08 Å)", "Ge": "6 Y (2 at 2.90 and 4 at 2.93 Å) [octahedron]", "Sb1": "6 Y at 3.03 Å [octahedron, angles 86 to 94°]", "Sb2": "6 Y (4 at 3.08 and 2 at 3.10 Å) [octahedron, angles 87 to 93°]", "Se": "6 Y (2 at 2.97 and 4 at 2.98 Å) [SeY₆ octahedron, angles 87 to 93°]"}, "lowest_mixture_of_other_formulas": [{"formula": "YSb", "space_group": "Fm-3m", "share_of_atoms": 0.5, "formation_energy_eV_per_atom": -1.405, "structure_is_from": "the Materials Project"}, {"formula": "Y2GeSe", "space_group": "I4_1/amd", "share_of_atoms": 0.5, "formation_energy_eV_per_atom": -1.663, "structure_is_by_analogy": true}], "energy_above_that_mixture_meV_per_atom": 32}, "structure": {"cell": {"a": 7.334, "b": 4.244, "c": 7.364, "beta": 109.3}, "sites": [["Y", "2m", 0.2453, 0, 0.7618], ["Y", "2n", 0.2398, 0.5, 0.2343], ["Ge", "1a", 0, 0, 0], ["Sb", "1f", 0, 0.5, 0.5], ["Sb", "1g", 0.5, 0, 0.5], ["Se", "1e", 0.5, 0.5, 0]], "relaxed_in": "r²SCAN+rVV10", "before_relaxation": {"source": "a calculated one from the Alexandria database", "space_group": "P2/m", "cell": {"a": 7.375, "b": 4.252, "c": 7.415, "beta": 109.22}, "sites": [["Y", "2m", 0.246, 0, 0.7624], ["Y", "2n", 0.2402, 0.5, 0.234], ["Ge", "1a", 0, 0, 0], ["Sb", "1f", 0, 0.5, 0.5], ["Sb", "1g", 0.5, 0, 0.5], ["Se", "1e", 0.5, 0.5, 0]]}}, "notes_on_the_results": {"notes": ["No lower state came from starting with parallel spins.", "Its electrons could fill whole bands, but these overlap the next by at least 1.20 eV."], "on_the_method": {"known_error": "On compounds with a large volume per atom in our tests, it missed measured formation enthalpies by 0.06 eV per atom and volumes by 1.7% on average. Its competing phases and elements may have used any of our builds. Put on one zero, their energies agreed within 0.13 meV per atom in nine of ten, but about one magnetic run in fifty ended in another state."}}, "run_times": {"relaxation_and_ground_state": ["The learned potential PET-MAD, first guess at the structure, which DFT may not use (8 atoms): 13 s on 4 vCPUs (AMD EPYC).", "r²SCAN+rVV10 single point, 2 runs (8 atoms): 17 s (48 k-points, spin-polarised) and 17 s (144 k-points, light settings) on 4 vCPUs (Intel Xeon).", "r²SCAN+rVV10 single point, 3 runs (8 atoms): from 8 s (144 k-points, spin-polarised, light settings) to 12 s (384 k-points) on 16 vCPUs (AMD EPYC), summing to 29 s.", "r²SCAN+rVV10 relaxation (8 atoms, 168 k-points, 5 steps): 12 s on 16 vCPUs (AMD EPYC).", "r²SCAN+rVV10 single point with band energies (8 atoms, 224 k-points, bands at 299 k-points): 12 s on 16 vCPUs (AMD EPYC).", "r²SCAN+rVV10 single point with density of states (8 atoms, 96 k-points, 768-point k-mesh for the density of states): 9 s on 16 vCPUs (AMD EPYC).", "r²SCAN+rVV10+SOC single point with density of states (8 atoms, 96 k-points, 768-point k-mesh for the density of states): 31 s on 16 vCPUs (AMD EPYC).", "Together these used 28 vCPU-minutes."]}}